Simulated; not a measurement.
{"formula": "Sc2Ge2O7", "space_group": "C2/m", "property": "effective masses", "method": {"name": "r²SCAN without spin–orbit coupling or phonons, as the bare bands' conductivity masses, averaged over each edge's carriers at 300 K", "program": "The DFT code and BoltzTraP2 26.3.1"}, "notes": ["A carrier's mass is the harmonic mean over directions.", "The distance to the next band is the least at one k-point, among the states within 0.1 eV of the edge.", "Coordinates of k are in the reciprocal axes of the conventional cell.", "The remaining notes are on the crystal's structure and ground state.", "The gap in r²SCAN is typically 20 to 30% too narrow, by our tests."], "caution": "Some of these results are doubtful; see the notes after them.", "values": {"electron_mass_mₑ": 2.6, "electron_masses_by_direction_mₑ": {"at 8° from a": 1.7, "along b": 3.4, "at 8° from the normal to the ab plane": 3.5}, "electron_density_of_states_mass_mₑ": 2.8, "effective_density_of_conduction_states_at_300_K_per_cm3": 1.2e+20, "conduction_bottom_at": "zone-boundary point k = (0, 1, 0)", "distance_to_the_next_conduction_band_eV": 0.26, "hole_mass_mₑ": 6.6, "hole_masses_by_direction_mₑ": {"at 2° from a": 4.1, "at 2° from the normal to the ab plane": 8.7, "along b": 10}, "hole_density_of_states_mass_mₑ": 12, "effective_density_of_valence_states_at_300_K_per_cm3": 1e+21, "valence_top_at": "near k = (0.2, 0, 0.14)", "distance_to_the_next_valence_band_eV": 0.05}, "structure": {"cell": {"a": 6.567, "b": 8.7, "c": 4.921, "beta": 102.69}, "sites": [["Sc", "4g", 0, 0.3094, 0], ["Ge", "4i", 0.2368, 0, 0.4037], ["O", "2c", 0, 0, 0.5], ["O", "4i", 0.4128, 0, 0.7295], ["O", "8j", 0.2382, 0.1669, 0.2045]], "relaxed_in": "r²SCAN", "starting_structure": "a calculated one from the Open Quantum Materials Database"}, "ground_state": {"method": "r²SCAN", "program": "dft", "energy_above_hull_meV_per_atom": 10, "magnetic_order": "none"}, "notes_on_the_results": {"notes": ["HSE06 puts the conduction bottom at Γ, so the electrons' masses may differ from these.", "The remaining notes are on the crystal's structure and ground state.", "The crystal lies 10 meV per atom above another structure of this formula, one from the Materials Project in space group Fd-3m."], "on_the_method": {"known_error": "We have no test on bands as narrow as its holes', whose masses depend strongly on the functional, and whose real carriers often hop as small polarons, while in our tests the electrons' masses of 12 semiconductors were 8% off HSE06's."}}, "run_times": {"this_property": ["r²SCAN single point with band energies, 3 runs (11 atoms, 80 k-points): from 5 s (bands at 1 k-point) to 11 s (bands at 111 k-points) on 4 vCPUs (AMD EPYC), summing to 26 s.", "r²SCAN single point with band energies, 3 runs (11 atoms, 80 k-points): from 7 s (bands at 298 k-points) to 12 s (bands at 320 k-points) on 16 vCPUs, summing to 29 s.", "BoltzTraP2, band interpolation and Boltzmann transport (11 atoms, 6 bands, 494 irreducible k-points): 10 s on 4 vCPUs (AMD EPYC).", "Together these used 10 vCPU-minutes."]}}